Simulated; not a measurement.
{"formula": "SrPdO3", "space_group": "Pnma", "property": "effective masses", "method": {"name": "r²SCAN without spin–orbit coupling or phonons, as the bare bands' conductivity masses, averaged over each edge's carriers at 300 K", "program": "The DFT code and BoltzTraP2 26.3.1"}, "notes": ["A carrier's mass is the harmonic mean over directions.", "The distance to the next band is the least at one k-point, among the states within 0.1 eV of the edge.", "Coordinates of k are in the reciprocal axes of the conventional cell."], "caution": "Some of these results are doubtful; see the notes after them.", "values": {"electron_mass_mₑ": 1.9, "electron_masses_by_direction_mₑ": {"along c": 1.7, "along a": 2.0, "along b": 2.2}, "electron_density_of_states_mass_mₑ": 8.0, "effective_density_of_conduction_states_at_300_K_per_cm3": 5.7e+20, "conduction_bottom_at": "near k = (0, 0.29, 0)", "distance_to_the_next_conduction_band_eV": 0.0, "hole_mass_mₑ": 3.1, "hole_masses_by_direction_mₑ": {"along b": 1.9, "along a": 3.3, "along c": 6.8}, "hole_density_of_states_mass_mₑ": 8.3, "effective_density_of_valence_states_at_300_K_per_cm3": 6.1e+20, "valence_top_at": "Γ", "distance_to_the_next_valence_band_eV": 0.0}, "structure": {"cell": {"a": 5.595, "b": 7.906, "c": 5.59}, "sites": [["Sr", "4c", 0.0442, 0.25, 0.4918], ["Pd", "4a", 0, 0, 0], ["O", "4c", 0.4896, 0.25, 0.5783], ["O", "8d", 0.2059, 0.5393, 0.7051]], "relaxed_in": "r²SCAN", "starting_structure": "a calculated one from the Open Quantum Materials Database"}, "ground_state": {"method": "r²SCAN", "program": "dft", "energy_above_hull_meV_per_atom": 43, "magnetic_order": "none"}, "notes_on_the_results": {"notes": ["The conduction band comes within 0.02 eV of its bottom at Γ too.", "The gap of these bands, 0.41 eV, is well under HSE06's with spin–orbit coupling, 1.28, so their edges may be other states than the real ones, or have other shapes.", "The remaining notes are on the crystal's structure and ground state.", "Another structure of this formula, one from OQMD in space group C222_1, lies 34 meV per atom below the crystal.", "In r²SCAN, a gap as narrow as this crystal's is often half the real one, or less."], "on_the_method": {"known_error": "We have no test on bands as narrow as its holes', whose masses depend strongly on the functional, and whose real carriers often hop as small polarons."}}, "run_times": {"this_property": ["r²SCAN single point with band energies, 6 runs (20 atoms, 96 k-points): from 13 s (bands at 50 k-points) to 29 s (bands at 320 k-points) on 16 vCPUs (AMD EPYC), summing to 2.0 min.", "r²SCAN single point with band energies (20 atoms, 96 k-points, bands at 2 k-points): 13 s on 4 vCPUs (AMD EPYC).", "BoltzTraP2, band interpolation and Boltzmann transport (20 atoms, 10 bands, 796 irreducible k-points): 24 s on 4 vCPUs (AMD EPYC).", "Together these used 35 vCPU-minutes."]}}